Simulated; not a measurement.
{"property": "capture of carriers at a defect's level", "host": "monoclinic HfO₂", "formula": "HfO2", "space_group": "P2_1/c", "defect": "N on a site of O next to an interstitial H", "symbol": "N_O–H_i", "level": "(+2/+1)", "lies_on": "site 2 of O's 2 kinds (3 Hf at a mean 2.08 Å in the crystal)", "series": ["Capture at the levels of N_O–H_i in monoclinic HfO₂", "Capture at the (+2/+1) level of N_O in monoclinic HfO₂, alone and with a neighbouring defect", "Capture at the (+2/+1) level of H_i in monoclinic HfO₂, alone and with a neighbouring defect"], "method": "Every value is calculated by DFT, and not measured, in our plane-wave PAW DFT code. Each is under its method's name: the screened hybrid HSE06; DD-r²SCAN, which is r²SCAN with a share of 1/ε∞ = 0.22 of unscreened exact exchange; the middle-range hybrid HISS; or plain r²SCAN, whose gap is too narrow. The cell has 144 sites, on r²SCAN's lattice, with one mean-value k-point and smooth cutoffs centred on 510 eV (HSE06 and HISS) and 540 eV (DD-r²SCAN and r²SCAN). Each charge's start came from a search of many sites, shapes and spins in r²SCAN and HSE06, on an earlier build. HSE06 relaxed those starts. To find two states that a downhill path joins, one charge's structure is then given the other charge and relaxed. Each method relaxed both states at those spins, and followed each along the line through the minima, with closed shells kept unpolarised. Lower electronic states were searched for at both minima's structures, and not at the other points. The points take a looser SCF tolerance than the default, which moved a test's energy by under 0.2 meV. Where the carrier leaves its orbital on the defect, the difference of the two curves is extended as a straight line. Levels have Kumagai and Oba's correction (Phys. Rev. B 89, 195205), and count from that method's own band edges. The ions beyond the cell are added, as a second vibration that a point charge displaces, to the relaxation energies, Huang–Rhys factors, light, barriers and cross-sections. Cross-sections follow Alkauskas, Yan and Van de Walle (Phys. Rev. B 90, 075202), on each method's anharmonic curves. All take HSE06's electron–phonon coupling with the bands within 26 meV of the edge, uncorrected for the cell's charge, and a point charge's Sommerfeld factor at HSE06's harmonic mean mass. That analysis is by our own code. There is no spin–orbit coupling, dispersion term, vibrational entropy or narrowing of the gap by vibrations.", "lab_check": {"result": "This kind missed most of the marks that were set before it was compared with measurements. Only its levels passed. The figures are HSE06's, mostly for Si, Ge and GaN, and no gate oxide or silicon nitride was checked.", "levels": "Passed in HSE06 and DD-r²SCAN, and missed in the other two. 55 of 57 were found, and missed by 0.13 eV on average (10% of the gap), and by up to 0.67. DD-r²SCAN's missed by 0.13, HISS's by 0.18 and r²SCAN's by 0.28. Differences within a host missed by 0.14 eV, which is 90% of their mean size, though those over 0.2 eV had the right sign in 93% of pairs. The only three in oxides (Ga₂O₃ and ZnO) were all about 0.4 eV too shallow (34 to 71% of their depth). HSE06's gaps of GaN and AlN are 8% too narrow, and the other hybrids' 5 to 16% too wide. Oxides' gaps may be further off.", "relaxation_energies": "Missed. 20 were too large by 0.17 eV on average (53% of the measured mean), as an offset and not a factor, and the other hybrids' were larger still. In GaN about 0.07 eV of that comes from how the measured ones are defined. Changes within a host were good to 28%, and those over 0.1 eV had the right sign in 96% of pairs. Ten phonon energies were 37% too low, largely as they leave out the ions beyond the cell.", "light": "Missed. All 16 energies were too low, by 0.45 eV on average (17%; DD-r²SCAN's missed by 12% and HISS's by 11%) and by up to 1.3 in ZnO, though changes over 0.2 eV within a host all had the right sign. Ten widths in GaN were within 11% on average, but their order was unreliable.", "cross_sections": "Missed badly. 30 of 44 got a value. The 16 that release under three times their relaxation energy were off by a median factor of 10, and by up to 10⁵. The other 14 were off by a median factor of about 6,000, and by up to 10¹⁰ or more, nearly all too low, as were all 7 at attractive centres.", "barriers": "Missed. The cross-sections' own had a value for only 11, which missed by 0.02 eV on average, or as much as their size. Of the 16 classical barriers on the curves, 8 were under 0.1 eV, and the rest were 0.12 to 2.3 eV. So a high barrier or a small cross-section here doesn't show that the real capture is slow."}, "known_error": "A random sample, of 69 levels of 25 defects, was repeated in HSE06 in a cell about twice as large, at one k-point. In gaps over 2 eV the levels moved by 0.3% of the gap on average, the relaxation energies by 1.5% of their mean and the barriers by 5% of theirs. In narrower gaps those were 1.3%, 7% and 27%, the last mostly in a few cases. Cross-sections typically moved under twofold, but at worst by over 10⁵ (in Ge). By the later, fuller set of those repeats, about one in nine distances between the minima, and one in seven Huang–Rhys factors, moved by 10% or more. Searching 26 crossings in all coordinates changed their barriers by about 20% of their mean, and lowered 5 by over 0.1 eV. In a small cell, VASP's HSE06 repeated 172 sums of the two relaxation energies to 0.3% of their mean in the wider gaps, and to 0.5% in the narrower. In one more it ended in another electronic state, and was 55% higher. A barrier that rests on an extended curve is rough. Searching 61 defects again, with three times the random moves, found a lower state at 7 of their 183 stable charges (4%).", "definitions": "Q is the mass-weighted distance along the straight line from the higher charge's minimum (x = 0) to the lower's (x = 1). A charge's relaxation energy is its energy at the other's structure above its own minimum. Its phonon energy is from the cell's curvature along Q about that minimum, and its Huang–Rhys factor counts the phonons in its relaxation. A barrier on the curves is the least classical energy at which the two states meet, with the carrier at its band's edge. Tunnelling or a crossing off the line can make a real activation energy far lower, and a repulsive centre's field adds to it. Marcus's is (released − λ)²/4λ, for the mean relaxation energy λ, where the two are within twofold. A capture is inverted if it releases more than the final charge's relaxation energy. Light's energies are vertical ones, between the level and that band's edge. They're given where they lie in the gap and both charges keep the carrier on the defect, and don't show that it glows. A width is at half height, for a Gaussian. It takes one vibration along the line for all those in the cell, and so is narrower than they would give wherever soft and stiff ones both take part. A cross-section is for direct capture by many phonons alone, into one final structure, and is the coefficient over √(3kT/m), with the density-of-states mass. It leaves out capture through excited or hydrogen-like states, other vibrations, Auger capture and light, so a real one can be far larger. The carrier is taken to be in its band, though many oxides trap holes by themselves. A host's atom between the sites, with an empty site beside it, has sometimes just swung aside by about 1 Å, with its bonds whole. A small v is a vacancy.", "notes_with_values_in_HSE06_unless_they_name_another_method": ["In this host HSE06 traps a hole with no defect, about 0.11 eV from its band's edge. So a defect binds one only by as much as its level is deeper than that.", "Some of these results are doubtful; see the notes after them."], "band_gap_eV": {"HSE06": 5.72, "DD-r²SCAN": 6.58, "HISS": 6.58, "r²SCAN": 4.59}, "level_above_valence_band_eV": {"HSE06": 2.02, "DD-r²SCAN": 2.23, "HISS": 2.53, "r²SCAN": 0.98}, "distance_between_the_minima_u½Å": {"HSE06": 4.58, "DD-r²SCAN": 4.68, "HISS": 4.72, "r²SCAN": 4.59}, "longest_move_of_an_atom_Å": {"HSE06": 0.6, "DD-r²SCAN": 0.6, "HISS": 0.61, "r²SCAN": 0.61}, "part_of_each_relaxation_energy_from_ions_beyond_the_cell_eV": 0.28, "states": [{"charge": 2, "net_spin_μB": 0, "structure_in_HSE06": "One H lies between the sites, with 1 N at 1.02 Å and 3 O at 1.97 to 2.19 Å. One N lies 0.96 Å from a 3-fold site of O, with 1 H at 1.02 Å, 1 O at 1.46 Å and 2 Hf at 2.16 to 2.27 Å. Those two atoms are 1.02 Å apart.", "relaxation_energy_eV": {"HSE06": 2.98, "DD-r²SCAN": 3.08, "HISS": 3.62, "r²SCAN": 1.96}, "phonon_energy_meV": {"HSE06": 79, "DD-r²SCAN": 78, "HISS": 84, "r²SCAN": 72}, "Huang_Rhys_factor": {"HSE06": 37.0, "DD-r²SCAN": 39.0, "HISS": 43.0, "r²SCAN": 27.0}}, {"charge": 1, "net_spin_μB": 1, "structure_in_HSE06": "One H lies between the sites, with 1 N at 1.02 Å, 3 O at 2.08 to 2.38 Å and 1 Hf at 2.47 Å. One N lies 0.38 Å from a 3-fold site of O, with 1 H at 1.02 Å, 3 Hf at 2.17 to 2.50 Å and 4 O at 2.50 to 2.70 Å. Those two atoms are 1.02 Å apart.", "relaxation_is_a_rough_one_from_an_extended_curve_in": "r²SCAN", "relaxation_energy_eV": {"HSE06": 3.52, "DD-r²SCAN": 3.83, "HISS": 3.88, "r²SCAN": 3.76}, "phonon_energy_meV": {"HSE06": 32, "DD-r²SCAN": 33, "HISS": 34, "r²SCAN": 32}, "Huang_Rhys_factor": {"HSE06": 100.0, "DD-r²SCAN": 110.0, "HISS": 110.0, "r²SCAN": 110.0}}], "electron_capture": {"reaction": "N_O–H_i(+2) + e⁻ → N_O–H_i(+1)", "centre": "attractive", "energy_released_eV": {"HSE06": 3.7, "DD-r²SCAN": 4.35, "HISS": 4.04, "r²SCAN": 3.61}, "barrier_rests_on_an_extended_curve_in": "HSE06, DD-r²SCAN, HISS and r²SCAN", "barrier_on_the_curves_eV": {"HSE06": 0.01, "DD-r²SCAN": "0.0 to 0.1, by where the extension begins", "HISS": 0.01, "r²SCAN": 0.0}, "Marcus's_barrier_eV": {"HSE06": 0.02, "DD-r²SCAN": 0.06, "HISS": 0.01, "r²SCAN": 0.05}, "emitted_light_eV": {"HSE06": 0.18, "DD-r²SCAN": 0.52, "HISS": 0.17}, "no_cross_section": "No usable electron–phonon coupling was obtained."}, "hole_capture": {"reaction": "N_O–H_i(+1) + h⁺ → N_O–H_i(+2)", "centre": "repulsive", "energy_released_eV": {"HSE06": 2.02, "DD-r²SCAN": 2.23, "HISS": 2.53, "r²SCAN": 0.98}, "Marcus's_barrier_eV": {"HSE06": 0.12, "DD-r²SCAN": 0.11, "HISS": 0.1, "r²SCAN": 0.31}, "absorbed_light_that_frees_the_carrier_eV": {"HSE06": 5.54, "DD-r²SCAN": 6.06, "HISS": 6.41}, "doubts_on_the_cross_section": "The coupling was taken at a minimum beyond the stretch over which the curves follow one orbital, so it may be another orbital's.", "direct_multiphonon_cross_section_at_300_K_cm²": {"HSE06": 2.2e-21, "DD-r²SCAN": 1.3e-20, "HISS": 3e-21, "r²SCAN": "under 1e-24"}, "its_range_among_the_hybrids_in_decades": 0.8, "in_HSE06": {"coupling_eV_per_u½Å": 0.011, "coupling_taken_at": "N_O–H_i(+2)", "Sommerfeld_factor_at_300_K": 0.0014, "coefficient_at_300_K_cm³_per_s": 1.5e-14, "cross_section_cm²": {"150 K": 3.3e-24, "450 K": 4.8e-20}, "its_activation_energy_near_300_K_eV": 0.22}}, "agreement_between_methods": {"the_level_lies": {"in the gap's lower half": "HSE06, DD-r²SCAN, HISS and r²SCAN"}, "the_lower_barrier_on_the_curves_is": {"the electron's": "HSE06, HISS and r²SCAN"}, "the_electron's_capture_is": {"inverted": "HSE06, DD-r²SCAN and HISS", "not inverted": "r²SCAN"}, "the_hole's_capture_is": {"not inverted": "HSE06, DD-r²SCAN, HISS and r²SCAN"}, "range_of_λ_among_the_hybrids_as_percent_of_its_mean": 14}, "atoms_in_HSE06": {"orbital_that_takes_the_carrier": "By Löwdin's projections at x = 0.5 and one k-point, which can make like atoms differ, it has 50% on N1 (mostly p) and 29% on O1 (mostly p), and 1% on the half of the atoms that is furthest from the defect.", "bonds_and_near_distances_that_change_most_Å_from_+2_to_+1": ["O1–N1 1.459 → 2.501", "Hf4–N1 3.124 → 2.501", "Hf3–N1 2.976 → 3.413", "Hf3–O1 2.229 → 2.056", "Hf5–O1 2.216 → 2.053", "Hf2–H1 2.590 → 2.474"], "columns": "atom | place at x = 0, in Å from the defect's middle | move to x = 1, in Å | moments at x = 0 and 1, in μB | Bader charges likewise", "nearest_atoms": ["H1 | -0.28 0.42 0.04 | 0.11 -0.04 -0.17 | 0.00 0.03 | 0.38 0.38", "N1 | 0.28 -0.42 -0.04 | 0.01 0.05 -0.60 | 0.00 0.65 | -0.83 -1.14", "O1 | 0.17 -1.03 1.28 | -0.26 -0.36 0.33 | 0.00 0.10 | -0.94 -1.32", "O2 | 0.95 2.14 -0.02 | 0.01 -0.01 0.00 | 0.00 0.00 | -1.36 -1.36", "Hf1 | -0.94 -2.20 -0.30 | 0.02 0.05 0.06 | 0.00 0.01 | 2.71 2.75", "O3 | -1.90 1.62 0.91 | 0.02 -0.03 0.00 | 0.00 0.00 | -1.41 -1.42", "Hf2 | 2.22 0.60 -0.64 | 0.01 0.03 -0.07 | 0.00 0.02 | 2.75 2.73", "O4 | -1.42 1.65 -1.68 | -0.01 0.01 -0.01 | 0.00 0.02 | -1.41 -1.41", "O5 | -2.35 -0.93 0.75 | -0.06 0.01 -0.04 | 0.00 0.00 | -1.41 -1.41", "Hf3 | -1.32 0.20 2.39 | 0.06 -0.08 -0.03 | 0.00 0.00 | 2.77 2.77", "O6 | 2.81 -0.91 0.70 | -0.07 0.03 -0.01 | 0.00 0.02 | -1.39 -1.40", "O7 | 0.89 -3.08 -0.02 | 0.01 0.00 -0.01 | 0.00 0.01 | -1.36 -1.36", "Hf4 | -0.44 0.20 -3.01 | 0.03 -0.02 0.04 | 0.00 0.05 | 2.75 2.75", "Hf5 | 1.74 -2.48 1.87 | -0.10 0.03 0.02 | 0.00 0.00 | 2.77 2.78", "O8 | -0.44 -0.65 4.07 | -0.07 0.13 0.15 | 0.00 0.00 | -1.36 -1.36"]}, "curves_in_HSE06": {"columns": "x | Q in u½Å | the cell's energy in eV above its own minimum, of N_O–H_i(+2) | of N_O–H_i(+1). Brackets mark a point that the curve leaves out, as one charge's electrons are changing their state there or before it, and a dash one that wasn't obtained.", "points": ["-0.32 | -1.45 | 2.667 | –", "-0.25 | -1.16 | 1.451 | –", "-0.18 | -0.82 | 0.628 | –", "-0.13 | -0.58 | 0.284 | (3.764)", "0.00 | 0.00 | 0.000 | (3.233)", "0.17 | 0.76 | 0.281 | 2.368", "0.33 | 1.53 | 0.849 | 1.385", "0.50 | 2.29 | 1.462 | 0.701", "0.67 | 3.06 | 1.997 | 0.290", "0.83 | 3.82 | 2.403 | 0.071", "1.00 | 4.58 | 2.696 | 0.000", "1.23 | 5.66 | (3.057) | 0.148", "1.47 | 6.72 | (3.549) | 0.629", "1.68 | 7.70 | – | 1.432", "1.89 | 8.65 | – | 2.628"]}, "host_crystal": {"primitive_cell_Å": ["5.1136 0.0000 -0.0068", "0.0000 5.1816 0.0000", "-0.8647 0.0000 5.2237"], "supercell_matrix": [[-1, 2, -1], [1, 2, 1], [2, -1, -1]], "nearest_image_Å": 12.4, "means_over_directions_in_r²SCAN": {"optical_permittivity": 4.55, "static_permittivity": 17.6, "mean_longitudinal_optical_phonon_meV": 83}, "masses_of_one_band_and_valley_in_HSE06": {"electron": {"density_of_states": 1.6, "harmonic_mean": 1.3}, "hole": {"density_of_states": 3.1, "harmonic_mean": 2.7}}}, "notes_on_the_results": {"notes_with_values_in_HSE06_unless_they_name_another_method": ["At the other charge's structure N_O–H_i(+2) has a lower electronic state than the one whose values are given: by 0.44 eV in HSE06 (net spin 0 μB), 0.59 eV in DD-r²SCAN (net spin 0 μB), 0.56 eV in HISS (net spin 2 μB) and 0.39 eV in r²SCAN (net spin 2 μB).", "N_O–H_i(+1) is never the lowest charge (a negative U), by at least 0.42 eV: +2 and 0 are equal at 1.60 eV from the valence band's edge.", "In HSE06, DD-r²SCAN and HISS the carrier changes its orbital on the defect between the minima. The curves keep to one orbital, so barriers beyond that change are less sure.", "In HSE06, DD-r²SCAN, HISS and r²SCAN an atom moves by over 0.6 Å, so one straight vibration describes the change only roughly.", "In DD-r²SCAN the range of the electron's barrier includes an extension from a point at which two orbitals seem to mix, which tends to be too high.", "In r²SCAN the relaxation energy of N_O–H_i(+2) is from a calculated point that the curves leave out, where the carrier has partly spread. The extended curve passes above it, at 2.48 eV, since the spreading lowers that point and the extension can overshoot."]}, "run_times": ["HSE06 relaxation and search for lower electronic states in our DFT code, 3 runs (145 atoms): 32 to 54 s each on one H200.", "HSE06 in our DFT code: both charges' relaxations, the points of both curves, and the searches for lower electronic states (145 atoms): 290 s on one H200.", "HSE06 relaxation of the perfect supercell, and band edges in the primitive cell, in our DFT code (144 atoms): 19 s on one H200.", "HSE06 electron–phonon couplings with the band edges in our DFT code (145 atoms): 72 s on one H200.", "DD-r²SCAN in our DFT code: both charges' relaxations, the points of both curves, and the searches for lower electronic states (145 atoms): 354 s on one H200.", "DD-r²SCAN relaxation of the perfect supercell, and band edges in the primitive cell, in our DFT code (144 atoms): 17 s on one H200.", "HISS in our DFT code: both charges' relaxations, the points of both curves, and the searches for lower electronic states (145 atoms): 400 s on one H100.", "HISS relaxation of the perfect supercell, and band edges in the primitive cell, in our DFT code (144 atoms): 49 s on one H200.", "r²SCAN in our DFT code: both charges' relaxations, the points of both curves, and the searches for lower electronic states (145 atoms): 977 s on 32 vCPUs (AMD EPYC).", "r²SCAN relaxation of the perfect supercell, and band edges in the primitive cell, in our DFT code (144 atoms): 20 s on 32 vCPUs (AMD EPYC)."]}